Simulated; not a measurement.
{"formula": "Ba2In7Sn", "space_group": "P-4m2", "property": "Mössbauer parameters", "of": {"nucleus": "119Sn"}, "method": {"name": "r²SCAN", "program": "dft", "known_error": "In our tests its isomer shifts missed 27 measured ones by 0.12 mm/s on average, and its splittings were typically a quarter off, and too large for tin(II)."}, "notes": ["The parameters are for atoms at rest. Velocities are for the γ ray of 23.87 keV. The splitting has the sign of eQVzz, for the excited level's tabulated quadrupole moment Q of −132 mb (Stone, IAEA, INDC(NDS)-0833, 2021).", "The isomer shift is against CaSnO₃ or SnO₂, from the density at the nucleus by a straight line that is fitted to the measured shifts of 27 sites. How well it ranks similar crystals hasn't been tested.", "Spin–orbit coupling is left out, which can move the gradients at and beside In and Sn. In our tests it moved some heavy elements' by next to nothing, and Bi's in Bi₂Se₃ by over half.", "The remaining notes are on the crystal's structure and ground state.", "r²SCAN puts grey tin, the reference for Sn, about 0.1 eV per atom too far below white tin, the metal (against the real difference in Mehl et al., arXiv:2010.07168). So a metal's formation energy can be about 0.1 eV too high for each Sn atom, as our fit to measured intermetallics also finds, with a wide scatter. That changes its energy above the hull only where elemental Sn is a competing phase."], "values": {"sites": {"Sn": {"isomer_shift_mm_per_s": 2.42, "quadrupole_splitting_mm_per_s": 1.16, "Vzz_1e21_V_per_m2": -14.0, "asymmetry": 0, "Vzz_axis": "along c"}}}, "structure": {"cell": {"a": 5.098, "c": 11.829}, "sites": [["Ba", "2g", 0, 0.5, 0.2504], ["In", "1a", 0, 0, 0], ["In", "1b", 0.5, 0.5, 0], ["In", "1c", 0.5, 0.5, 0.5], ["In", "2g", 0, 0.5, 0.6306], ["In", "2g", 0, 0.5, 0.8701], ["Sn", "1d", 0, 0, 0.5]], "relaxed_in": "r²SCAN", "starting_structure": "a calculated one from the Alexandria database"}, "ground_state": {"method": "r²SCAN", "program": "dft", "energy_above_hull_meV_per_atom": 7, "magnetic_order": "none"}, "notes_on_the_results": {"notes": ["By Löwdin's projections, Sn's valence shell holds 1.42 s and 2.54 p electrons, of which the p orbital along the axis of Vzz holds 0.98 electrons, and the two across it 0.78 each on average. These counts move charge from anions to cations, so they compare only between sites with like neighbours, and to about 0.03 electron. In our tests an imbalance of under 0.2 electron followed the gradient poorly. In a few test crystals an s electron was worth about +3.6 mm/s of shift, and a p electron −0.4."]}, "run_times": {"this_property": ["r²SCAN single point with electric field gradients, 2 runs (10 atoms): 17 s (600 k-points) and 35 s (1,280 k-points) on 16 vCPUs (AMD EPYC).", "r²SCAN single point (10 atoms, 294 k-points): 35 s on 4 vCPUs (AMD EPYC).", "Together these used 16 vCPU-minutes."]}}